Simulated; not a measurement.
{"film": "amorphous Ga–Zn oxide (Ga:Zn = 2:1)", "defect": "none", "method": "Plane-wave PAW DFT in VASP 6.6.1, with the potentials In_d, Ga_d_GW, Zn, O and H, at 450 eV, in a periodic amorphous cell of about 72 metal atoms, made self-consistent at the one k-point (¼, ¼, ¼). Each run begins with a rough one in PBEsol, which in a charged cell gives a BRMIX warning, as it starts from neutral atoms. Every run is a single point at a structure that r²SCAN relaxed in our DFT code, in a cell that a learned potential had quenched. r²SCAN and LAK are meta-GGAs, and HSE06 is a screened hybrid. A shift is a core electron's binding energy, as XPS sees it, less its element's mean in the perfect cell. An initial-state shift has no hole, and is that of the depth of r²SCAN's 1s level, for the metals too. A shift with the hole comes from the cost in total energy of taking an electron from one atom's O 1s, In 3d, Ga 2p or Zn 2p shell and out of the cell, while the valence electrons relax, without spin, and the atoms and the other core electrons are held. That cost less the 1s level's depth is set against its mean over eight O, or two atoms of that metal, drawn at random from the perfect cell, and the difference is added to the initial-state shift. So a cell's drawn atoms of one element have the same mean shift in every method, and the methods' agreement on the metals is partly by construction. The crystals were relaxed in r²SCAN in VASP, and then run likewise. In, Ga and Zn count as bonded to O within 2.65, 2.35 and 2.5 Å, and to H within 2.45, 2.2 and 2.25, and H to O within 1.3.", "film's_making": "The film is modelled by 8 cubic, periodic and stoichiometric cells of 168 atoms, with no surface and no hydrogen of their own. A learned potential cooled each from a melt, at 10 K/ps from 1,900 to 700 K, at no pressure. r²SCAN relaxed the cells to zero pressure, though a cube keeps a shear stress of about 1 GPa, and aged them: it put a vacancy (neutral, and +2) or a proton at each O, or a hydride beside each metal atom, relaxed, undid that and relaxed again, and kept any form that was over 0.04 eV lower with no O–O or metal–metal bond. A wider search can still find lower ones. A sputtered or ALD film isn't made so, and its structure may differ.", "known_errors": "An initial-state shift can have the wrong sign beside a defect: in our first 450 or so defects, r²SCAN's hole added 0.4 to 1.0 eV at a hydroxyl, and took 0.3 to 1.0 eV from a metal with trapped electrons, 0.2 ± 0.1 from a hydride's metal and 0.1 ± 0.2 from an O beside a vacancy. Beside a charged defect that was alone, with no free carriers, the shifts would be roughly 0.2 eV higher for each positive charge and lower for each negative one, which can be 100% of them, and that isn't added. The few drawn atoms leave the zero of the shifts with a hole unsure by about 0.04 eV, or 8% of a shift of 0.5 eV. In five defects' cells, a cutoff of 600 eV or four k-points moved r²SCAN's shifts by at most 0.01 eV, or 2% of their mean size. Between gases, such shifts were within about 5% of those of PySCF with all electrons, though each metal had only two or three gases. No larger cell was tried, and no second code has repeated a film.", "lab_check": "Against hydroxyls' measured O 1s shifts in eight crystalline hydroxides and oxyhydroxides, r²SCAN's were 14% (0.16 eV) off on average, mostly too small, which passes our bar of 25%. LAK's and HSE06's were 12% off. In amorphous InGaZnO₄, ZnGa₂O₄ and ZnAl₂O₄, seven separations of O 1s from a metal's line, less the same in that metal's own oxide, were 92% (0.23 eV) off in r²SCAN, which misses that bar, though the sources themselves scatter by 0.1 to 0.3 eV. The shifts of metal–metal bonds in GaSe and InSe had the right sign and were 33% too small, but are too few for a test. No shift at a vacancy or a hydride was checked.", "series": "XPS shifts: perfect cells of amorphous Ga–Zn oxide (Ga:Zn = 2:1)", "cell": {"name": "cell 7", "atoms": "Ga48 Zn24 O96", "side_Å": 12.9, "film's_density_g/cm³": 5.08}, "atoms": [{"line": "Ga 2p of atom 1", "neighbours": "O at 1.81, 1.84, 1.87 and 1.89 Å; nearest metal Ga at 3.09 Å", "initial-state_shift_in_r²SCAN_eV": 0.05, "shift_with_the_hole_eV": {"r²SCAN": 0.03, "LAK": 0.04, "HSE06": 0.03}}, {"line": "Ga 2p of atom 44", "neighbours": "O at 1.78, 1.85, 1.86 and 1.90 Å; nearest metal Ga at 2.85 Å", "initial-state_shift_in_r²SCAN_eV": -0.04, "shift_with_the_hole_eV": {"r²SCAN": -0.02, "LAK": -0.03, "HSE06": -0.02}}, {"line": "Zn 2p of atom 49", "neighbours": "O at 1.87, 1.98, 1.99 and 2.10 Å; nearest metal Ga at 2.77 Å", "initial-state_shift_in_r²SCAN_eV": 0.43, "shift_with_the_hole_eV": {"r²SCAN": 0.45, "LAK": 0.47, "HSE06": 0.45}}, {"line": "Zn 2p of atom 69", "neighbours": "O at 1.92, 1.95, 1.95 and 1.96 Å; nearest metal Zn at 2.78 Å", "initial-state_shift_in_r²SCAN_eV": 0.1, "shift_with_the_hole_eV": {"r²SCAN": 0.08, "LAK": 0.06, "HSE06": 0.08}}, {"line": "O 1s of atom 89", "neighbours_(and_how_many_O_each_metal_has)": "Ga at 1.86 Å (4 O), Ga at 1.87 Å (4 O), Ga at 1.91 Å (4 O)", "initial-state_shift_in_r²SCAN_eV": 0.36, "shift_with_the_hole_eV": {"r²SCAN": 0.37, "LAK": 0.38, "HSE06": 0.39}}, {"line": "O 1s of atom 96", "neighbours_(and_how_many_O_each_metal_has)": "Ga at 1.85 Å (5 O), Zn at 1.88 Å (4 O), Zn at 1.95 Å (4 O)", "initial-state_shift_in_r²SCAN_eV": -0.72, "shift_with_the_hole_eV": {"r²SCAN": -0.82, "LAK": -0.84, "HSE06": -0.89}}, {"line": "O 1s of atom 106", "neighbours_(and_how_many_O_each_metal_has)": "Ga at 1.81 Å (4 O), Ga at 1.86 Å (4 O), Zn at 1.91 Å (4 O)", "initial-state_shift_in_r²SCAN_eV": 0.58, "shift_with_the_hole_eV": {"r²SCAN": 0.68, "LAK": 0.69, "HSE06": 0.7}}, {"line": "O 1s of atom 129", "neighbours_(and_how_many_O_each_metal_has)": "Ga at 1.85 Å (4 O), Ga at 1.86 Å (4 O), Ga at 1.98 Å (4 O)", "initial-state_shift_in_r²SCAN_eV": 0.58, "shift_with_the_hole_eV": {"r²SCAN": 0.59, "LAK": 0.62, "HSE06": 0.63}}, {"line": "O 1s of atom 144", "neighbours_(and_how_many_O_each_metal_has)": "Ga at 1.84 Å (4 O), Ga at 1.90 Å (4 O), Ga at 1.90 Å (5 O)", "initial-state_shift_in_r²SCAN_eV": 0.3, "shift_with_the_hole_eV": {"r²SCAN": 0.35, "LAK": 0.36, "HSE06": 0.38}}, {"line": "O 1s of atom 153", "neighbours_(and_how_many_O_each_metal_has)": "Ga at 1.89 Å (4 O), Ga at 1.90 Å (4 O), Ga at 2.00 Å (5 O)", "initial-state_shift_in_r²SCAN_eV": 0.81, "shift_with_the_hole_eV": {"r²SCAN": 0.72, "LAK": 0.75, "HSE06": 0.75}}, {"line": "O 1s of atom 158", "neighbours_(and_how_many_O_each_metal_has)": "Ga at 1.81 Å (4 O), Zn at 1.93 Å (4 O), Zn at 1.95 Å (4 O)", "initial-state_shift_in_r²SCAN_eV": -0.83, "shift_with_the_hole_eV": {"r²SCAN": -0.93, "LAK": -0.96, "HSE06": -0.99}}, {"line": "O 1s of atom 159", "neighbours_(and_how_many_O_each_metal_has)": "Ga at 1.81 Å (4 O), Ga at 1.87 Å (4 O), Ga at 1.92 Å (5 O)", "initial-state_shift_in_r²SCAN_eV": -0.15, "shift_with_the_hole_eV": {"r²SCAN": -0.05, "LAK": -0.08, "HSE06": -0.05}}], "initial-state_shifts_of_all_its_atoms_in_r²SCAN_eV": {"Ga": {"atoms": 48, "standard_deviation": 0.3, "least": -0.51, "most": 0.69, "mean_by_neighbours,_where_three_or_more_have_them": {"the 42 with 4 O": 0.02, "the 6 with 5 O": -0.14}}, "Zn": {"atoms": 24, "standard_deviation": 0.38, "least": -0.67, "most": 0.91, "mean_by_neighbours,_where_three_or_more_have_them": {"the 21 with 4 O": 0.04, "the 3 with 5 O": -0.3}}, "O": {"atoms": 96, "standard_deviation": 0.48, "least": -1.38, "most": 1.2, "mean_by_neighbours,_where_three_or_more_have_them": {"the 3 with Ga2": -0.43, "the 43 with Ga2Zn": -0.06, "the 6 with Ga2Zn2": 0.38, "the 25 with Ga3": 0.36, "the 13 with GaZn2": -0.6, "the 3 with GaZn3": -0.14}}}, "mean_binding_energy_of_O_1s_less_a_metal_line's,_less_the_same_in_its_crystalline_oxide_eV": {"Ga 2p, against β-Ga₂O₃": {"r²SCAN": -0.06, "LAK": -0.01, "HSE06": -0.07}, "Zn 2p, against ZnO": {"r²SCAN": 0.09, "LAK": 0.14, "HSE06": 0.12}}, "mean_seconds_for_one_hole_on_16_vCPUs,_with_the_last_two_starting_from_r²SCAN's_orbitals": {"the start in PBEsol": 296, "r²SCAN": 356, "LAK": 363, "HSE06": 3113}, "run_times": ["r²SCAN ground state, with core levels and field gradients, in VASP (168 atoms): 568 s on 16 vCPUs (AMD EPYC).", "single points with a core hole in r²SCAN, then LAK, then HSE06, in VASP, 12 runs (168 atoms): 2,512 to 4,985 s each on 16 vCPUs (AMD EPYC, Intel Xeon).", "LAK ground state, with core levels and field gradients, in VASP (168 atoms): 659 s on 16 vCPUs (Intel Xeon).", "HSE06 ground state, with core levels and field gradients, in VASP (168 atoms): 3,396 s on 16 vCPUs (AMD EPYC)."]}